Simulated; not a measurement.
{"material": "Pnma NiSi(001) on Pm-3m MgAu(110)", "family": "joints between two conductors", "design": {"substrate": "MgAu", "film": "NiSi", "fit": 1}, "method": "One abrupt interface between two stoichiometric slabs in vacuum, at 0 K, with the film strained to the substrate. Indices are on the axes of each space group's standard setting. Each crystal was relaxed beforehand in r²SCAN+rVV10 in VASP. The learned potential PET-MAD ranked its faces and endings, and with D3 chose the arrangement, and but for magnetic metals and some other magnets set the film's thinning and inner displacements and each slab's far face, which DFT holds as they are. r²SCAN+rVV10 in our DFT code (PAW, 480 eV, dipole correction) relaxed up to 6 Å on each side of the interface, and the same atoms of each slab alone, for up to three pairs of endings. The values are those of the pair with the highest work of separation less the cost of its two cuts, which is the potential's less what the bare slabs gain in DFT.", "check_against_measurements": {"summary": "The works were compared with published values for 30 pairs. The 6 pairs of solid elements, whose values rest on estimated surface energies, were 0.27 J/m² off (root mean square), but the 24 of a metal on a carbide, nitride or boride, mostly measured as liquid drops and then raised by 28% (the median by which the solid metals' calculated surface energies exceed their liquids' measured surface tensions), were 1.3 J/m² too high on average, and their differences hardly beat predicting none (1.15 against 1.26 J/m²). The work functions of 41 faces, nearly all of elements, were 0.31 eV off, and 0.11 eV too low on average. Works between other compounds, and the distance, are unchecked. About a fifth of the library was added after this comparison: most of its magnets, ordered alloys and semimetals, every crystal of over 24 atoms, and those with Pr, Nd or a noble gas.", "properties": {"work of separation": {"bar": "missed, with an error in a change of 1.18 J/m², against a bar of 0.45 and 1.44 for predicting no change", "least_change_taken_as_resolved": "1.45 J/m²"}, "contact potential": {"bar": "missed, with an error in a change of 0.41 eV, against a bar of 0.30 and 0.82 for predicting no change", "least_change_taken_as_resolved": "0.45 eV"}}}, "warnings": ["Nothing tests how far the two crystals would react in time, or whether this interface could be grown. Other faces, endings or oxygen contents can give very different values."], "substrate": {"formula": "MgAu", "space_group": "Pm-3m", "lattice_lengths_A": [3.253, 3.253, 3.253], "face": "(110)", "cells_in_the_ending": 1, "outer_planes_before_relaxing": "MgAu, MgAu at 2.3 Å", "on_the_relaxed_bare_face": "each element's outermost atom lies at a depth of 0.0 Å for Mg and 0.2 Å for Au", "bare_work_function_eV": 4.15}, "film": {"formula": "NiSi", "space_group": "Pnma", "lattice_lengths_A": [5.109, 3.329, 5.567], "face": "(001)", "cells_in_the_ending": 1, "outer_planes_before_relaxing": "Si, Ni at 0.6 Å, Ni at 1.3 Å, Si at 1.9 Å", "on_the_relaxed_bare_face": "each element's outermost atom lies at a depth of 0.0 Å for Si and 0.6 Å for Ni", "note": "The lattice lengths are the unstrained crystal's, and the bare levels the strained film's.", "bare_work_function_eV": 4.61}, "fit": "7 cells of NiSi(001) on 8 of MgAu(110), with [2-10] along [1-13], in 119.7 Å² and 220 atoms; the film is strained by +1.2% and −0.6% in the plane and −0.1% along its normal", "values": {"work_of_separation_J_per_m2": 2.18, "shortest_distance_across_A": 2.42, "contact_potential_eV": 0.47}, "standard_errors": {}, "definitions": {"work_of_separation_J_per_m2": "The energy to part the interface into two relaxed slabs, with the film still strained.", "shortest_distance_across_A": "The shortest distance between an atom of the substrate and one of the film.", "contact_potential_eV": "The film's work function less the substrate's, on the bare faces that join."}, "search": ["the learned potential PET-MAD, with D3's dispersion, relaxed 32 placings, and has a work of separation of 2.49 J/m² for this one", "MgAu ends, before relaxing and in one cell of its face, in MgAu, MgAu at 2.3 Å", "NiSi ends, before relaxing and in one cell of its face, in Si, Ni at 0.6 Å, Ni at 1.3 Å, Si at 1.9 Å"], "other_endings": [], "bonding": "shortest distance across 2.42 Å (Si–Au, the film's atom first); contacts within 1.17 times their covalent radii and 0.7 Å of both atoms' shortest: Si–Au 7.5 per nm² at 2.42–2.74 Å, Si–Mg 8.4 per nm² at 2.57–2.93 Å, Ni–Au 7.5 per nm² at 2.66–3.03 Å, Ni–Mg 6.7 per nm² at 2.68–3.03 Å", "structure": {"cell_A": [[-9.76, -4.601, 0.0], [6.507, -9.202, 0.0], [0.0, 0.0, 38.4]], "symbols": "Mg Au Mg Au Mg Au Mg Au Mg Au Mg Au Mg Au Mg Au Mg Au Mg Au Mg Au Mg Au Mg Au Mg Au Mg Au Mg Au Mg Au Mg Au Mg Au Mg Au Mg Au Mg Au Mg Au Mg Au Mg Au Mg Au Mg Au Mg Au Mg Au Mg Au Mg Au Mg Au Mg Au Mg Au Mg Au Mg Au Mg Au Mg Au Mg Au Mg Au Si Ni Ni Si Si Ni Ni Si Si Ni Ni Si Si Ni Ni Si Si Ni Ni Si Si Ni Ni Si Si Ni Ni Si Si Ni Ni Si Si Ni Ni Si Si Ni Ni Si Si Ni Ni Si Si Ni Ni Si Si Ni Ni Si Si Ni Ni Si Si Ni Ni Si Si Ni Ni Si Si Ni Ni Si Si Ni Ni Si Si Ni Ni Si Si Ni Ni Si Si Ni Ni Si Si Ni Ni Si Si Ni Ni Si Si Ni Ni Si Si Ni Ni Si Si Ni Ni Si Si Ni Ni Si Si Ni Ni Si Si Ni Ni Si Si Ni Ni Si Si Ni Ni Si Si Ni Ni Si Si Ni Ni Si Si Ni Ni Si Si Ni Ni Si", "substrate_atoms": 80, "positions_from_the_learned_potential_A": [[-6.51, -4.6, 7.36], [-4.88, -2.3, 7.52], [-0.0, -11.5, 9.72], [-4.88, -4.6, 9.72], [-6.51, -4.6, 12.01], [-4.88, -2.3, 12.01], [-0.04, -11.51, 14.3], [-4.86, -4.62, 14.5], [-6.76, -4.73, 16.59], [-4.92, -2.53, 16.51], [-3.25, -9.2, 7.36], [-1.63, -6.9, 7.52], [-3.26, -6.9, 9.72], [-1.63, -9.2, 9.72], [-3.25, -9.2, 12.01], [-1.63, -6.9, 12.01], [-3.28, -6.88, 14.3], [-1.69, -9.14, 14.3], [-3.18, -9.22, 16.66], [-1.64, -6.9, 16.52], [-3.25, -4.6, 7.36], [-1.63, -2.3, 7.52], [-3.26, -2.3, 9.72], [-1.63, -4.6, 9.72], [-3.25, -4.6, 12.01], [-1.63, -2.3, 12.01], [-3.29, -2.32, 14.31], [-1.68, -4.55, 14.3], [-2.93, -4.49, 17.07], [-1.55, -2.21, 16.42], [-0.0, -9.2, 7.36], [1.63, -6.9, 7.52], [-0.0, -6.9, 9.72], [1.62, -9.2, 9.72], [0.0, -9.2, 12.01], [1.63, -6.9, 12.01], [0.01, -6.89, 14.27], [1.71, -9.19, 14.26], [0.05, -9.28, 16.38], [1.74, -6.92, 16.44], [-0.0, -4.6, 7.36], [1.63, -2.3, 7.52], [-0.0, -2.3, 9.72], [1.62, -4.6, 9.72], [0.0, -4.6, 12.01], [1.63, -2.3, 12.01], [0.09, -2.31, 14.31], [1.73, -4.61, 14.32], [-0.02, -4.7, 16.43], [1.38, -2.33, 16.99], [6.51, -9.2, 7.36], [-1.63, -11.5, 7.52], [-3.26, -11.5, 9.72], [-8.14, -4.6, 9.72], [0.0, 0.0, 12.01], [-1.63, -11.5, 12.01], [-3.26, -11.45, 14.33], [-8.13, -4.59, 14.21], [-3.23, -13.53, 16.44], [-1.53, -11.44, 16.86], [3.25, -9.2, 7.36], [4.88, -6.9, 7.52], [3.25, -6.9, 9.72], [4.88, -9.2, 9.72], [3.25, -9.2, 12.01], [4.88, -6.9, 12.01], [3.28, -6.91, 14.2], [4.83, -9.22, 14.35], [3.2, -9.31, 16.8], [4.62, -6.85, 16.52], [3.25, -4.6, 7.36], [-4.88, -6.9, 7.52], [-6.51, -6.9, 9.72], [-4.88, -9.2, 9.72], [3.25, -4.6, 12.01], [-4.88, -6.9, 12.01], [-6.51, -6.89, 14.4], [-4.92, -9.2, 14.42], [3.12, -4.43, 16.78], [-4.7, -6.7, 16.67], [-2.34, -4.48, 31.04], [-4.06, -3.03, 30.62], [-6.66, -3.36, 29.96], [-4.87, -4.8, 29.48], [-3.24, -2.93, 28.47], [-1.42, -4.37, 27.91], [-4.0, -4.7, 27.25], [-5.83, -3.26, 26.65], [-2.32, -4.48, 25.75], [-4.15, -3.04, 25.16], [-6.71, -3.37, 24.47], [-4.87, -4.81, 23.88], [-3.28, -2.93, 22.94], [-1.42, -4.39, 22.4], [-4.03, -4.75, 21.73], [-5.79, -3.21, 21.16], [-2.38, -4.57, 20.29], [-4.09, -3.09, 19.7], [-6.62, -3.14, 18.94], [-5.11, -4.83, 18.69], [-1.87, -7.77, 31.04], [-3.59, -6.31, 30.62], [-6.2, -6.65, 29.96], [-4.4, -8.09, 29.48], [-2.78, -6.21, 28.47], [-0.96, -7.65, 27.91], [-3.53, -7.98, 27.25], [-5.36, -6.54, 26.65], [-1.85, -7.77, 25.75], [-3.69, -6.33, 25.16], [-6.24, -6.66, 24.47], [-4.41, -8.09, 23.88], [-2.8, -6.23, 22.99], [-0.97, -7.65, 22.34], [-3.51, -7.95, 21.7], [-5.42, -6.58, 21.07], [-1.78, -7.69, 20.07], [-3.7, -6.42, 19.61], [-6.37, -6.68, 18.92], [-4.76, -8.21, 18.64], [-6.99, -8.42, 31.04], [1.06, -2.37, 30.62], [-1.55, -2.7, 29.96], [0.25, -4.15, 29.48], [-7.89, -6.87, 28.47], [-6.07, -8.31, 27.91], [1.11, -4.04, 27.25], [-0.71, -2.6, 26.65], [-6.96, -8.42, 25.75], [0.96, -2.38, 25.16], [-1.6, -2.71, 24.47], [0.24, -4.15, 23.88], [-7.91, -6.88, 22.96], [-6.1, -8.34, 22.34], [1.15, -4.04, 21.64], [-0.71, -2.59, 21.15], [-6.91, -8.62, 20.06], [0.9, -2.05, 19.68], [-1.52, -3.01, 19.0], [0.55, -4.05, 18.91], [-1.41, -11.05, 31.04], [-3.13, -9.6, 30.62], [-5.73, -9.93, 29.96], [-3.94, -11.38, 29.48], [-2.31, -9.5, 28.47], [-0.49, -10.94, 27.91], [-3.07, -11.27, 27.25], [-4.9, -9.83, 26.65], [-1.39, -11.05, 25.75], [-3.22, -9.61, 25.16], [-5.78, -9.94, 24.47], [-3.94, -11.38, 23.88], [-2.35, -9.48, 22.97], [-0.51, -10.91, 22.39], [-3.07, -11.29, 21.74], [-4.84, -9.84, 21.14], [-1.48, -11.11, 20.22], [-3.17, -9.48, 19.64], [-5.55, -10.26, 18.93], [-3.53, -11.37, 18.46], [3.24, -7.11, 31.04], [1.52, -5.66, 30.62], [-1.08, -5.99, 29.96], [0.71, -7.43, 29.48], [2.33, -5.55, 28.47], [4.16, -6.99, 27.91], [1.58, -7.33, 27.25], [-0.25, -5.88, 26.65], [3.26, -7.11, 25.75], [1.43, -5.67, 25.16], [-1.13, -6.0, 24.47], [0.7, -7.44, 23.88], [2.3, -5.56, 22.98], [4.15, -7.01, 22.42], [1.58, -7.34, 21.75], [-0.21, -5.89, 21.1], [3.32, -7.12, 20.32], [1.5, -5.94, 19.55], [-1.07, -5.71, 18.92], [0.21, -7.45, 18.33], [-7.45, -5.14, 31.04], [-2.66, -12.89, 30.62], [4.49, -8.62, 29.96], [-0.22, -0.86, 29.48], [-1.85, -12.78, 28.47], [-6.53, -5.02, 27.91], [-9.11, -5.35, 27.25], [5.33, -8.51, 26.65], [-7.43, -5.14, 25.75], [-2.76, -12.9, 25.16], [4.45, -8.63, 24.47], [-0.23, -0.86, 23.88], [-1.87, -12.78, 23.0], [-6.55, -5.03, 22.37], [-9.09, -5.32, 21.76], [5.36, -8.53, 21.11], [-7.33, -5.02, 20.18], [-2.71, -13.12, 19.58], [4.56, -8.35, 18.92], [-0.77, -1.0, 18.55], [3.7, -10.39, 31.04], [1.99, -8.94, 30.62], [-0.62, -9.28, 29.96], [1.17, -10.72, 29.48], [2.8, -8.84, 28.47], [-1.89, -1.08, 27.91], [2.04, -10.61, 27.25], [0.21, -9.17, 26.65], [3.73, -10.39, 25.75], [1.89, -8.96, 25.16], [-0.67, -9.28, 24.47], [1.17, -10.72, 23.88], [2.77, -8.84, 23.0], [-1.92, -1.08, 22.35], [2.08, -10.55, 21.68], [0.22, -9.16, 21.08], [3.67, -10.32, 20.0], [1.84, -8.66, 19.54], [-0.63, -9.48, 18.94], [1.36, -10.61, 18.65]], "relaxed_positions_A": [[-6.51, -4.6, 7.36], [-4.88, -2.3, 7.52], [-0.0, -11.5, 9.72], [-4.88, -4.6, 9.72], [-6.51, -4.6, 12.01], [-4.88, -2.3, 12.01], [-0.04, -11.52, 14.3], [-4.86, -4.61, 14.51], [-6.77, -4.73, 16.61], [-4.96, -2.52, 16.53], [-3.25, -9.2, 7.36], [-1.63, -6.9, 7.52], [-3.26, -6.9, 9.72], [-1.63, -9.2, 9.72], [-3.25, -9.2, 12.01], [-1.63, -6.9, 12.01], [-3.27, -6.88, 14.33], [-1.66, -9.15, 14.31], [-3.19, -9.24, 16.66], [-1.65, -6.92, 16.59], [-3.25, -4.6, 7.36], [-1.63, -2.3, 7.52], [-3.26, -2.3, 9.72], [-1.63, -4.6, 9.72], [-3.25, -4.6, 12.01], [-1.63, -2.3, 12.01], [-3.28, -2.3, 14.33], [-1.68, -4.54, 14.3], [-2.91, -4.49, 17.12], [-1.52, -2.24, 16.45], [-0.0, -9.2, 7.36], [1.63, -6.9, 7.52], [-0.0, -6.9, 9.72], [1.62, -9.2, 9.72], [0.0, -9.2, 12.01], [1.63, -6.9, 12.01], [-0.01, -6.89, 14.27], [1.69, -9.18, 14.25], [0.05, -9.28, 16.41], [1.77, -6.97, 16.45], [-0.0, -4.6, 7.36], [1.63, -2.3, 7.52], [-0.0, -2.3, 9.72], [1.62, -4.6, 9.72], [0.0, -4.6, 12.01], [1.63, -2.3, 12.01], [0.08, -2.31, 14.31], [1.72, -4.61, 14.33], [-0.02, -4.74, 16.43], [1.45, -2.38, 17.01], [6.51, -9.2, 7.36], [-1.63, -11.5, 7.52], [-3.26, -11.5, 9.72], [-8.14, -4.6, 9.72], [0.0, 0.0, 12.01], [-1.63, -11.5, 12.01], [-3.25, -11.45, 14.34], [-8.14, -4.61, 14.2], [-3.24, -13.55, 16.43], [-1.53, -11.46, 16.93], [3.25, -9.2, 7.36], [4.88, -6.9, 7.52], [3.25, -6.9, 9.72], [4.88, -9.2, 9.72], [3.25, -9.2, 12.01], [4.88, -6.9, 12.01], [3.29, -6.91, 14.2], [4.82, -9.21, 14.34], [3.22, -9.34, 16.83], [4.62, -6.87, 16.57], [3.25, -4.6, 7.36], [-4.88, -6.9, 7.52], [-6.51, -6.9, 9.72], [-4.88, -9.2, 9.72], [3.25, -4.6, 12.01], [-4.88, -6.9, 12.01], [-6.5, -6.89, 14.41], [-4.92, -9.2, 14.4], [3.15, -4.46, 16.78], [-4.73, -6.68, 16.69], [-2.34, -4.48, 31.11], [-4.06, -3.03, 30.69], [-6.66, -3.36, 30.02], [-4.87, -4.8, 29.55], [-3.24, -2.92, 28.54], [-1.42, -4.36, 27.98], [-4.0, -4.69, 27.32], [-5.83, -3.25, 26.72], [-2.32, -4.48, 25.82], [-4.15, -3.04, 25.23], [-6.71, -3.37, 24.54], [-4.87, -4.8, 23.95], [-3.28, -2.91, 23.01], [-1.43, -4.36, 22.46], [-4.03, -4.74, 21.8], [-5.8, -3.21, 21.21], [-2.38, -4.55, 20.34], [-4.1, -3.09, 19.74], [-6.64, -3.17, 19.01], [-5.1, -4.83, 18.69], [-1.87, -7.76, 31.11], [-3.59, -6.31, 30.69], [-6.2, -6.64, 30.02], [-4.4, -8.09, 29.55], [-2.78, -6.21, 28.54], [-0.96, -7.65, 27.98], [-3.53, -7.98, 27.32], [-5.36, -6.54, 26.72], [-1.85, -7.76, 25.82], [-3.69, -6.32, 25.23], [-6.24, -6.65, 24.54], [-4.41, -8.09, 23.95], [-2.8, -6.21, 23.05], [-0.97, -7.65, 22.4], [-3.51, -7.94, 21.76], [-5.41, -6.57, 21.13], [-1.8, -7.69, 20.11], [-3.71, -6.39, 19.68], [-6.36, -6.69, 19.0], [-4.71, -8.19, 18.65], [-6.99, -8.42, 31.11], [1.06, -2.37, 30.69], [-1.55, -2.7, 30.02], [0.24, -4.14, 29.55], [-7.89, -6.87, 28.54], [-6.07, -8.31, 27.98], [1.11, -4.04, 27.32], [-0.72, -2.6, 26.72], [-6.96, -8.42, 25.82], [0.96, -2.38, 25.23], [-1.6, -2.71, 24.54], [0.24, -4.15, 23.95], [-7.91, -6.88, 23.02], [-6.08, -8.34, 22.4], [1.16, -4.04, 21.71], [-0.7, -2.59, 21.19], [-6.92, -8.62, 20.11], [0.89, -2.05, 19.69], [-1.52, -3.01, 19.05], [0.56, -4.05, 18.87], [-1.41, -11.05, 31.11], [-3.13, -9.6, 30.69], [-5.73, -9.93, 30.02], [-3.94, -11.37, 29.55], [-2.31, -9.5, 28.54], [-0.49, -10.94, 27.98], [-3.07, -11.27, 27.32], [-4.9, -9.83, 26.72], [-1.39, -11.05, 25.82], [-3.22, -9.61, 25.23], [-5.78, -9.94, 24.54], [-3.94, -11.38, 23.95], [-2.35, -9.48, 23.02], [-0.51, -10.9, 22.45], [-3.06, -11.28, 21.8], [-4.82, -9.84, 21.19], [-1.48, -11.1, 20.25], [-3.17, -9.5, 19.68], [-5.55, -10.25, 18.98], [-3.55, -11.39, 18.5], [3.24, -7.11, 31.11], [1.52, -5.66, 30.69], [-1.09, -5.99, 30.02], [0.71, -7.43, 29.55], [2.33, -5.55, 28.54], [4.16, -6.99, 27.98], [1.58, -7.32, 27.32], [-0.25, -5.88, 26.72], [3.26, -7.11, 25.82], [1.43, -5.67, 25.23], [-1.13, -6.0, 24.54], [0.7, -7.43, 23.95], [2.3, -5.54, 23.04], [4.15, -6.99, 22.49], [1.58, -7.33, 21.81], [-0.22, -5.88, 21.16], [3.31, -7.12, 20.38], [1.49, -5.92, 19.64], [-1.08, -5.71, 18.97], [0.25, -7.42, 18.34], [-7.45, -5.13, 31.11], [-2.66, -12.88, 30.69], [4.49, -8.62, 30.02], [-0.22, -0.86, 29.55], [-1.85, -12.78, 28.54], [-6.53, -5.02, 27.98], [-9.11, -5.35, 27.32], [5.33, -8.51, 26.72], [-7.43, -5.13, 25.82], [-2.76, -12.9, 25.23], [4.45, -8.62, 24.54], [-0.23, -0.86, 23.95], [-1.87, -12.78, 23.05], [-6.55, -5.02, 22.44], [-9.09, -5.33, 21.82], [5.36, -8.53, 21.16], [-7.34, -5.04, 20.24], [-2.72, -13.14, 19.61], [4.54, -8.36, 18.98], [-0.77, -1.0, 18.53], [3.7, -10.39, 31.11], [1.98, -8.94, 30.69], [-0.62, -9.27, 30.02], [1.17, -10.72, 29.55], [2.8, -8.84, 28.54], [-1.89, -1.08, 27.98], [2.04, -10.61, 27.32], [0.21, -9.17, 26.72], [3.73, -10.39, 25.82], [1.89, -8.95, 25.23], [-0.67, -9.28, 24.54], [1.17, -10.72, 23.95], [2.78, -8.84, 23.05], [-1.91, -1.08, 22.4], [2.08, -10.56, 21.74], [0.22, -9.15, 21.13], [3.65, -10.33, 20.02], [1.83, -8.66, 19.6], [-0.64, -9.43, 19.0], [1.33, -10.62, 18.67]], "largest_force_eV_per_A": 0.017}, "run_times": ["structure search with the learned potential PET-MAD and D3 (220 atoms): 408 s on 16 vCPUs (AMD EPYC).", "r²SCAN+rVV10 relaxation of a slab in our DFT code, 3 runs (80 to 220 atoms): 113 to 610 s each on 16 vCPUs (Intel Xeon).", "r²SCAN+rVV10 single point of a slab in our DFT code (220 atoms): 360 s on 60 vCPUs (AMD EPYC).", "r²SCAN+rVV10 single point of a slab in our DFT code, 2 runs (80 to 140 atoms): 142 to 645 s each on 16 vCPUs (AMD EPYC, Intel Xeon)."]}